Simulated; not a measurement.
{"formula": "BaCuAl2", "space_group": "Cmcm", "property": "electron–phonon coupling and superconductivity", "method": {"name": "Harmonic phonons and their coupling to the electrons by linear response in r²SCAN, without spin–orbit coupling, and then the isotropic Eliashberg equations, with an assumed μ* of 0.13, the conventional value (arXiv:cond-mat/9604124), which we take at the phonons' root mean square energy", "program": "dft", "known_error": "In our tests on 39 superconductors it gave 0.3 to 5.5 times the measured transition temperature, and typically 1.3 times, on 20 its λ was typically 1.5 times the value inferred from experiment, and a few metals that hardly superconduct, or don't, got transitions of up to 12 K."}, "notes": ["The mesh of phonons stands for a supercell 11 Å wide. The electrons' smearing of 0.4 eV, with which the phonons were calculated, can hide a weak charge-density wave. For the sums over the Fermi surface, the phonons and their coupling were interpolated onto a much denser mesh.", "With an eighth of the points on the mesh for the Fermi surface, λ comes out within 1%, and the transition within 0.1 K. The full mesh's density of states is within 3% of the converged one. The phonons' own mesh wasn't refined. At q = (0, 0, 0.5), q = (0, 1, 0), q = (0.5, 0.5, 0) and q = (0.5, 0.5, 0.5) in the reciprocal axes of the cell that is given, where a distortion would double the primitive cell, the phonons are merely interpolated, so an instability there could be missed.", "Our own script gets the gap at 0 K, which is Δ and not 2Δ, from the isotropic transition by Mitrović's fit, the coherence length from that gap, and the penetration depth from λ and the plasma energy, as means over directions for a crystal without defects."], "caution": "Some of these results are doubtful; see the notes after them.", "values": {"electron_phonon_coupling_lambda": 0.43, "lambda_by_the_element_that_moves": {"Ba": 0.15, "Cu": 0.09, "Al": 0.19}, "three_lowest_branches_share_of_lambda_percent": 22, "most_strongly_coupled_share_of_the_zone_that_gives_half_of_lambda_percent": 46, "superconducting_temperature_K": 0.44, "superconducting_temperature_at_other_mu_star_K": {"0.10": 0.92, "0.16": 0.17}, "superconducting_temperature_anisotropic_K": 0.5, "superconducting_temperature_by_mcmillans_formula_K": 0.53, "superconducting_temperature_by_allen_and_dynes_formula_K": 0.54, "superconducting_gap_meV": 0.067, "london_penetration_depth_nm": 57, "coherence_length_nm": 1300, "sommerfeld_coefficient_with_phonon_enhancement_mJ_per_K2_per_mol_of_formula_units": 6.3, "states_of_both_spins_at_fermi_level_per_eV_per_atom": 0.47, "plasma_energy_eV": 4.2, "root_mean_square_fermi_speed_1e6_m_per_s": 0.58, "coupling_weighted_logarithmic_mean_phonon_energy_meV": 15, "coupling_weighted_root_mean_square_phonon_energy_meV": 20, "lambda_times_mean_square_phonon_energy_meV2": 170, "phonon_energy_below_which_half_of_lambda_lies_meV": 17, "highest_phonon_energy_meV": 42}, "structure": {"cell": {"a": 4.172, "b": 12.51, "c": 7.293}, "sites": [["Ba", "4c", 0, 0.0388, 0.25], ["Cu", "4c", 0, 0.765, 0.25], ["Al", "8f", 0, 0.3101, 0.0666]], "relaxed_in": "r²SCAN", "starting_structure": "a calculated one from the Alexandria database"}, "ground_state": {"method": "r²SCAN", "program": "dft", "energy_above_hull_meV_per_atom": 0, "magnetic_order": "none"}, "notes_on_the_results": {"notes": ["The anisotropic transition temperature is from equations that let the gap vary over the Fermi surface, and follow the density of states away from the Fermi level. At a quarter of that temperature, the middle 90% of the states at the Fermi level have gaps of 0.055 to 0.088 meV, a spread of 46% of their mean. With a transition under 1 K, that spread is unsure, and isn't among the values."]}, "run_times": {"this_property": ["r²SCAN single point, 2 runs (8 atoms): 9 s (48 k-points) and 29 s (480 k-points) on 4 vCPUs (Intel Xeon).", "r²SCAN relaxation (8 atoms, 225 k-points, 5 steps): 9 s on 16 vCPUs (Intel Xeon).", "r²SCAN DFPT electron–phonon coupling with its ground state, Boltzmann resistivity and Eliashberg equations (8 atoms, 162 k-points, 6-point q-mesh, 3,072-point fine k- and q-mesh): 36 min on 60 vCPUs (Intel Xeon).", "Together these used 36 vCPU-hours."]}}